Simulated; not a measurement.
{"formula": "TiSnO4", "space_group": "I4_1md", "property": "core-level shift in X-ray photoemission", "of": {"line": "Ti 2p", "reference": "titanium, in space group 194"}, "method": {"name": "r²SCAN without spin–orbit coupling, with a core electron taken out of one atom in a supercell of 48 atoms, and the valence electrons relaxed (ΔSCF). Our own script subtracts the reference crystal's result", "program": "VASP 6.6.1, with our DFT code and pydefect 0.10.1 for a charged supercell's images", "known_error": "In our tests on 16 lines of oxides with a gap, 11 shifts were 0.4 to 1.5 eV above the measured ones, by 1.1 on average, and the others, which were Ti's and those of the narrow-gap Bi₂O₂Se, were up to 0.8 below them."}, "notes": ["The hole leaves the supercell charged. The screening part includes a correction of +0.48 eV for its periodic images, with the electrons' permittivity of 5.1 to 5.8 that our DFT code gives in r²SCAN.", "Counted from the valence band's top, as the known error's measurements of such crystals are too, a shift tells as much of that top as of the atom's charge. Counted from the Fermi level, as most spectra are, the line would lie higher by up to that top's real distance from the conduction band. The top is r²SCAN's, whose error differs between kinds of state, so a small shift between two crystals with unlike tops may be the functional's.", "A positive shift is a higher binding energy than the reference's. The initial-state part is from the level's depth in the ground state, and the screening part is positive where the hole is screened less well than in the reference. Satellites, vibrations and surfaces are left out.", "The level's depth is from the crystal's own cell, and the screening part from two runs of the supercell with the same settings, with the hole and without. There the hole's atom is a species of its own, and the others may have softer PAW files.", "The reference was calculated at its measured structure.", "The remaining notes are on the crystal's structure and ground state.", "The gap in r²SCAN is typically 20 to 30% too narrow, by our tests."], "structure": {"cell": {"a": 6.618, "c": 6.177}, "sites": [["Ti", "4a", 0, 0, 0], ["Sn", "4a", 0, 0, 0.4978], ["O", "8b", 0, 0.1932, 0.7589], ["O", "8b", 0, 0.1965, 0.2363]], "relaxed_in": "r²SCAN", "starting_structure": "a calculated one from the Alexandria database"}, "values": {"binding_energy_from_the_valence_band_top_eV": 456.01, "binding_energy_shift_eV": 2.21, "initial_state_part_eV": 0.47, "screening_part_eV": 1.74, "counted_from": "the valence band's top", "reference_counted_from": "the Fermi level"}, "ground_state": {"method": "r²SCAN", "program": "our DFT code", "energy_above_hull_meV_per_atom": 49, "magnetic_order": "none"}, "notes_on_the_results": {"notes": ["The remaining notes are on the crystal's structure and ground state.", "Another structure of this formula, one from the Materials Project in space group Cmmm, lies 24 meV per atom below the crystal."]}, "run_times": {"this_property": ["Our DFT code, r²SCAN DFPT permittivity and Born charges with their ground state (12 atoms, 5×5×5 k-mesh, further k-points of its own for the field's response): 10 s on 16 vCPUs (AMD EPYC).", "pydefect, image-charge correction: 3 s on 4 vCPUs (AMD EPYC).", "Its runs, timed or not, include those on its reference."]}}